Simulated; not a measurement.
{"formula": "CuNb4S8", "space_group": "P6_3/mmc", "property": "electric field gradients and quadrupole couplings", "method": {"name": "r²SCAN", "program": "dft", "known_error": "In our tests on 74 crystals, 83 quadrupole couplings of various elements lay typically 10% from the measured ones, and within 25% four times in five, though small ones can be far off."}, "notes": ["The gradients are for atoms at rest. Vzz is the tensor's principal value of largest size. A coupling is the size of eQVzz/h, for the isotope's tabulated quadrupole moment Q (Stone, IAEA, INDC(NDS)-0833, 2021). A site's number counts its element's sites in the structure's order."], "caution": "Some of these results are doubtful; see the notes after them.", "structure": {"cell": {"a": 6.711, "c": 12.16}, "sites": [["Cu", "2a", 0, 0, 0], ["Nb", "2b", 0, 0, 0.25], ["Nb", "6h", 0.4929, 0.9858, 0.25], ["S", "4f", "1/3", "2/3", 0.1179], ["S", "12k", 0.1684, 0.3368, 0.6236]], "relaxed_in": "r²SCAN", "starting_structure": "a guess, made by putting other elements into another crystal's structure, and relaxing or resizing it with learned potentials"}, "values": {"sites": {"Cu": {"Vzz_1e21_V_per_m2": 1.33, "asymmetry": 0.0, "Vzz_axis": "along c", "isotope": "63Cu", "quadrupole_coupling_size_MHz": 7.08, "highest_NQR_line_MHz": 3.54}, "Nb1": {"Vzz_1e21_V_per_m2": -2.3, "asymmetry": 0.0, "isotope": "93Nb", "quadrupole_coupling_size_MHz": 17.8, "highest_NQR_line_MHz": 2.97}, "Nb2": {"Vzz_1e21_V_per_m2": -5.34, "asymmetry": 0.75, "isotope": "93Nb", "quadrupole_coupling_size_MHz": 41.3, "highest_NQR_line_MHz": 6.56}, "S1": {"Vzz_1e21_V_per_m2": -1.96, "asymmetry": 0.0, "isotope": "33S", "quadrupole_coupling_size_MHz": 3.29, "highest_NQR_line_MHz": 1.64}, "S2": {"Vzz_1e21_V_per_m2": 3.92, "asymmetry": 0.98, "isotope": "33S", "quadrupole_coupling_size_MHz": 6.58, "highest_NQR_line_MHz": 3.78}}}, "ground_state": {"method": "r²SCAN", "program": "dft", "energy_above_hull_meV_per_atom": 12, "magnetic_order": "none", "kind_of_order_is_decided_in_this_method": false}, "notes_on_the_results": {"notes": ["By Löwdin's projections, Cu's d orbitals hold 9.67 electrons, and dxy + dx²−y² − (dxz + dyz)/2 − dz² is +0.06, with z along the axis of Vzz. These counts move charge from anions to cations, so they compare only between sites with like neighbours, and to about 0.03 electron. A positive imbalance makes Vzz more positive, but uneven p orbitals, which aren't counted, often outweigh it.", "At Nb1, Nb2, S1 and S2, a coarser mesh of k-points may change the gradient by up to a quarter, or by 0.04 × 10²¹ V/m² where it is small.", "Where the asymmetry is near 1, Vzz's sign and axis say little.", "The remaining notes are on the crystal's structure and ground state.", "The crystal lies 12 meV per atom above another structure of this formula, one from our own calculations in space group P1.", "The magnetic order is undecided, since the lowest states are too close to rank with confidence."]}, "run_times": {"this_property": ["r²SCAN single point with electric field gradients (26 atoms, 320 k-points): 16 s on 16 vCPUs (AMD EPYC).", "r²SCAN single point with electric field gradients (26 atoms, 144 k-points): 30 s on 4 vCPUs (AMD EPYC).", "r²SCAN single point (26 atoms, 256 k-points): 19 s on 16 vCPUs (AMD EPYC).", "Together these used 11 vCPU-minutes."]}}